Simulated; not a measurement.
{"formula": "Li3BiO(OH)4·2H2O", "space_group": "P-1", "property": "band gap", "method": {"name": "HSE06, without phonons or spin–orbit coupling, but for the values that name the coupling", "program": "dft", "known_error": "In our tests on 56 compounds of Tl, Pb or Bi, HSE06 without spin–orbit coupling missed the measured gap by 0.5 eV on average, and was usually too wide."}, "notes": ["HSE06's band edges were sought on its k-mesh, at points where the ground state's bands lie at or near their edges, and where its own levels pointed to a narrower gap. So a place that symmetry doesn't fix is usually taken from those bands, and is only rough.", "The change that spin–orbit coupling makes to the gap is from HSE06 made self-consistent with it.", "In our tests on 16 gaps under 4 eV, HSE06 with the coupling was 0.2 eV narrower than measured on average, and it can be 1 eV narrower in an ionic crystal.", "Coordinates of k are in the reciprocal axes of the conventional cell."], "caution": "The crystal's structure or ground state is in some doubt; see the notes after the results.", "values": {"band_gap_eV": 5.52, "gap_type": "indirect", "valence_top_at": "zone-boundary point k = (0.5, 0.5, 0)", "conduction_bottom_at": "near k = (0.04, 0.29, 0.41)", "least_direct_gap_eV": 5.65, "least_direct_gap_at": "near k = (0.06, 0.44, 0.37)", "band_gap_with_spin_orbit_eV": 5.17, "least_direct_gap_with_spin_orbit_eV": 5.3}, "structure": {"cell": {"a": 6.268, "b": 6.856, "c": 7.814, "alpha": 88.69, "beta": 92.2, "gamma": 65.59}, "sites": [["Li", "2i", 0.0185, 0.155, 0.3825], ["Li", "2i", 0.1956, 0.3781, 0.5997], ["Li", "2i", 0.3321, 0.6294, 0.3765], ["Bi", "2i", 0.4661, 0.8855, 0.6862], ["O", "2i", 0.0812, 0.1237, 0.6315], ["O", "2i", 0.0967, 0.1213, 0.1216], ["O", "2i", 0.164, 0.3977, 0.3579], ["O", "2i", 0.2526, 0.6941, 0.1031], ["O", "2i", 0.2484, 0.3768, 0.9203], ["O", "2i", 0.3203, 0.6177, 0.6425], ["O", "2i", 0.4464, 0.8562, 0.4196], ["H", "2i", -0.0033, 0.8304, 0.2625], ["H", "2i", 0.0491, 0.8139, 0.9564], ["H", "2i", 0.1598, 0.963, 0.1125], ["H", "2i", 0.0986, 0.4445, 0.2427], ["H", "2i", 0.2089, 0.2757, -0.0117], ["H", "2i", 0.2445, 0.4923, -0.0002], ["H", "2i", 0.3189, 0.5627, 0.757], ["H", "2i", 0.4076, 0.6875, 0.0839]], "relaxed_in": "r²SCAN+rVV10", "starting_structure": "a calculated one from the Alexandria database"}, "ground_state": {"method": "r²SCAN+rVV10", "program": "dft", "energy_above_hull_meV_per_atom": 22, "band_gap_eV": 4.65, "band_gap_with_spin_orbit_eV": 4.31, "magnetic_order": "none"}, "notes_on_the_results": {"notes": ["The remaining notes are on the crystal's structure and ground state.", "The crystal's relaxation moved far from the starting structure."]}, "run_times": {"this_property": ["HSE06 single point with band energies, 2 runs (38 atoms): 20 s (18 k-points, bands at 5 k-points) and 47 s (3×3×3 k-mesh, bands at 10 k-points) on 16 vCPUs (Intel Xeon).", "HSE06+SOC single point with band energies (38 atoms, 18 k-points, bands at 5 k-points): 2.9 min on 32 vCPUs (Intel Xeon).", "Together these used 1.8 vCPU-hours."]}}